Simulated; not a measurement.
{"formula": "UBr3F", "space_group": "C2/m", "property": "magnetic ordering temperature, exchange couplings and magnons", "method": {"name": "r²SCAN+rVV10 fit to collinear orders' energies, with a classical Monte Carlo", "program": "The DFT code and UppASD 6.0.2", "known_error": "Our tests had too few crystals with such spins to give its error."}, "notes": ["These values belong to the calculated collinear order, which may well not be the real one, and another order would have others.", "The couplings are from the energies of collinear orders, with the relaxed crystal held. 20 runs were made, in cells of up to 20 atoms. The k-meshes have 18 to 32 points.", "The Curie–Weiss temperature is much rougher than an ordering temperature, and can have the wrong sign where couplings compete.", "With the same couplings, quantum spins S would have mean-field and Curie–Weiss temperatures (S + 1)/S times as large as these classical ones.", "The remaining notes are on the crystal's structure and ground state.", "A partly filled 5f shell has several states in r²SCAN, and a calculation can end in one that is up to 0.1 eV per atom above the lowest, with another gap and another ranking of the magnetic orders.", "The ground state's moments on uranium are the spins alone, without the orbital moments that spin–orbit coupling brings. The real moments on uranium, and their order, may be quite different, or they may vanish.", "r²SCAN puts the filled 5f levels of uranium too high and the empty ones too low, so the real gap may be much wider than r²SCAN's, as it was by 1.5 to 2 eV in our tests of three dioxides.", "With spin–orbit coupling a gap in r²SCAN+rVV10 is usually too narrow, so it needn't be nearer the real one than the gap without.", "r²SCAN+rVV10 can choose the wrong magnetic order, or give one to a crystal that really has none."], "caution": "Some of these results are doubtful; see the notes after them.", "values": {"curie_temperature_K": null}, "structure": {"cell": {"a": 11.034, "b": 8.849, "c": 7.993, "beta": 131.45}, "sites": [["U", "4i", 0.1655, 0, 0.4217], ["Br", "4i", 0.1853, 0, 0.7896], ["Br", "8j", 0.0481, 0.3067, 0.2958], ["F", "4i", 0.1702, 0, 0.1736]], "relaxed_in": "r²SCAN+rVV10", "starting_structure": "a calculated one from the Alexandria database"}, "ground_state": {"method": "r²SCAN+rVV10", "program": "dft", "energy_above_hull_meV_per_atom": 32, "magnetic_order": "ferromagnetic", "kind_of_order_is_decided_in_this_method": false}, "notes_on_the_results": {"notes": ["Because of the f moments of U, none of the figures below is given as a value.", "They are fitted to E = −Σ J e·e over pairs of unit vectors, so a positive J favours parallel spins. There are 11 couplings, out to 8.8 Å, which take in those of longer bonds. Of the couplings, 1 is too small to tell from none, and taken as none. The fit misses the energies by 0.00 meV per spin, where those energies span 4.3 meV per spin. The spins are U 2.0 μB, by the orders' net moments. Spin–orbit coupling is left out, and the functional describes the f moments of U badly, so what follows may be far from the truth.", "The chief couplings in meV, each with the first atom's number of such neighbours: U–U +3.07 (1 at 4.58 Å), +0.54 (2 at 4.64 Å), +0.09 (1 at 5.12 Å), +0.04 (1 at 7.04 Å), +0.01 (4 at 7.07 Å), 0.00 (4 at 7.45 Å), −0.10 (2 at 7.99 Å), +0.01 (2 at 8.20 Å), +0.01 (2 at 8.30 Å), −0.04 (2 at 8.85 Å).", "All of one atom's couplings add up to: U +4.10 meV.", "Cooled in UppASD, the model ends in another collinear order, 0.03 meV per spin below this order. That gain is 1.5% of the cooled state's energy. In that state the U–U pairs at 5.12 Å that are parallel in this order have a mean cosine of −1.00, and the U–U pairs at 7.99 Å that are parallel in this order have a mean cosine of −1.00.", "In a classical Monte Carlo (UppASD) the cooled state orders at 4.4 K, against 16 K in mean field. That state isn't the collinear order that was calculated. In one direction the order has next to no stiffness, so the Monte Carlo's figure depends much on the shape of the sample that was simulated, and isn't given as a value. The Curie–Weiss temperature is +16 K for these classical spins.", "The remaining notes are on the crystal's structure and ground state.", "The magnetic order is undecided, since the lowest states are too close to rank with confidence.", "The gap depends on the order: in r²SCAN+rVV10 and on the same k-points, another state, with opposed spins and no net moment, has a gap that is 0.08 eV wider."]}, "run_times": {"this_property": ["r²SCAN+rVV10 single point, 2 runs (10 atoms, 32 k-points, spin-polarised): 25 to 30 s each on 4 vCPUs (Intel Xeon).", "r²SCAN+rVV10 single point, 18 runs (20 atoms, spin-polarised): from 9 s to 28 s (both of those: 18 k-points) on 16 vCPUs, summing to 4.6 min.", "UppASD, classical Heisenberg Monte Carlo temperature scan with the model's ground state (2 spins and 21 couplings per cell, supercells of some thousands of spins): 21 s on 16 vCPUs (AMD EPYC).", "Together these used 82 vCPU-minutes."]}}